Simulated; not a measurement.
{"fragment": "CH3C(CH3)NH", "formula": "C3H7N", "face": "hexagonal MoSi₂(10-11)", "about": "Part of a network of reactions for the thermal atomic layer deposition of MoSi2 on itself. The slab was cut from the crystal at rev-vdW-DF2's lattice (a = 4.612, c = 6.600 Å), and is 6.8 Å thick, with its lowest 45% of atoms held and Si outermost. In rev-vdW-DF2 it had the lowest surface energy, by only 0.7%, of 24 endings of 6 low-index faces that aren't polar, each in its smallest cell, at chemical potentials midway between those of the film's equilibria with its two neighbouring solids. In rev-vdW-DF2's tests of this slab with Cl, CO and an adatom, a finer k-mesh than the energies' moved an energy of adsorption by up to 0.02 eV (1.5%), a wider cell (where the site was the same) by 0.02 eV (1.3%), and more held layers by 0.03 eV (2.0%), where the percentages are of those energies' mean size. The solid MoSi2 of a cycle's reactions is the usual form, against which this one's static energy is +0.028 eV an atom in rev-vdW-DF2. The film is taken to be this form of the crystal, though it may grow in another, or be amorphous.", "method": "Plane-wave PAW DFT. rev-vdW-DF2 made the structures and vibrations, from starts that learned potentials proposed, and r²SCAN+rVV10, optB88-vdW and RPBE are single points on those structures. optB88-vdW is close kin to rev-vdW-DF2, so their agreement shows little, and RPBE has no dispersion, so it binds large fragments too weakly. A star marks what is adsorbed. Each fragment is alone in its cell on a clean face, where a film that grows is crowded and rough. Energies are electronic, with no zero-point energy unless they say so. The slab is Mo18Si42, with its lowest 27 atoms held, in a cell of 1.07 nm² by 22.5 Å, with a dipole correction. Its k-mesh is 2×2 shifted for structures and 3×3 for energies, which are extrapolated from a Gaussian smearing of 0.2 eV. Each energy had a search for lower electronic states. rev-vdW-DF2's also tested for a magnet, and the other methods have spin only where it found one. Free molecules and solids were relaxed in rev-vdW-DF2 too, in cells and meshes of their own, and each method has one cutoff for them and the slab. Atoms count as bonded within 1.22 times the sum of their covalent radii plus 0.1 Å, and hollows of different stacking aren't told apart. Wavenumbers are with the slab held still, so by the reduced mass the stretch of a bond to one of its atoms is too low, by up to about half where that atom is much the lighter.", "search": "The learned potential PET-MAD relaxed 112 starts, which were made by docking it at random sites. It then tried 64 changes to the lowest. Another learned potential relaxed 144 more starts. DFT relaxed 3 of the proposed structures.", "known_errors": ["Against 9 binding energies of H, O and small molecules on Ru, Rh and Ir, derived from measurements, the mean absolute error was 0.33 eV (29% of the mean size) in rev-vdW-DF2, 0.49 (43%) in r²SCAN+rVV10, 0.33 (29%) in optB88-vdW and 0.29 (25%) in RPBE. In rev-vdW-DF2, all of them were too strong. RPBE's error is mostly that of NH₃ and two alkanes, which it binds too weakly or not at all. In rev-vdW-DF2, 7 differences between them of over 0.2 eV (0.61 on average) were 25% off, and 100% had the right sign. So rev-vdW-DF2 missed our pass mark (0.2 eV and 25%, with differences under 50% off and 85% right in sign). Trends between faces are barely tested. No measured case had a halogen, a precursor or a large ligand, or was on Mo or a compound.", "A random 75 early fragments were searched again, about three times as hard and from another seed. In rev-vdW-DF2 that found a state over 0.1 eV lower (3% of a mean formation energy) in 6 of them, by at most 0.8 eV. The larger ones among them had had about 50 to 65 starts on PET-MAD, where later ones have 112."], "adsorption_energy_eV": {"reaction": "CH3C(CH3)NH(g) → CH3C(CH3)NH*", "rev-vdW-DF2": -1.94, "r²SCAN+rVV10": -2.12, "optB88-vdW": -1.94, "RPBE": -0.69, "range": "1.43 eV, 86% of their mean size (0.18 eV without RPBE)", "signs": "agree"}, "formation_energy_eV": {"reaction": "3 CH4(g) + NH3(g) → CH3C(CH3)NH* + 4 H2(g)", "rev-vdW-DF2": 1.19, "r²SCAN+rVV10": 1.4, "optB88-vdW": 1.14, "RPBE": 2.79, "range": "1.65 eV, 101% of their mean size (0.26 eV without RPBE)", "signs": "agree"}, "desorption": {"about": "Whole, by detailed balance with an ideal gas, assuming that every collision sticks with no barrier, on 15 sites a nm². It may react sooner. The adsorbate's atoms vibrate harmonically on a rigid slab, with imaginary modes and those under 50 cm⁻¹ raised to that, which understates the entropy of what is loosely bound.", "°C": [200, 300, 400], "rev-vdW-DF2_zero_point_change_on_adsorbing_eV": 0.06, "free_energy_of_adsorption_at_10_Pa_eV": {"rev-vdW-DF2": [-0.45, -0.15, 0.14], "r²SCAN+rVV10": [-0.64, -0.34, -0.04], "optB88-vdW": [-0.46, -0.16, 0.14]}, "log10_rate_constant_per_s": {"rev-vdW-DF2": [-0.8, 2.6, 5.0], "r²SCAN+rVV10": [-2.8, 1.0, 3.7], "optB88-vdW": [-0.9, 2.6, 5.0], "range": [2.0, 1.6, 1.3]}, "unbound_at_this_structure_or_too_weakly_bound_for_a_rate_in": ["RPBE"]}, "in_rev-vdW-DF2": {"bonded": "C to 1 Si; N to 1 Mo and 1 Si", "bonds_to_the_slab_Å": {"C5–Si(s)": [1.96], "N10–Si(s)": [1.84], "N10–Mo(s)": [2.29]}, "own_bonds_Å": {"C1–C5": 1.52, "C5–C6": 1.53, "C5–N10": 1.52}, "bader_charge_e": -1.26, "bader_charges_e": {"C1": 0.01, "C5": -0.27, "C6": 0.01, "N10": -1.39}, "work_function_eV": {"clean": 5.07, "with_it": 4.44}, "d_band_centre_of_the_bonded_atoms_when_clean_eV": -0.1, "largest_move_of_a_slab_atom_Å": 0.37, "wavenumbers_cm-1": "108 161 203 236 253 271 302 380 426 532 602 752 802 912 920 975 1075 1126 1148 1253 1342 1362 1416 1418 1434 1442 2901 2909 2976 2980 3006 3009 3316", "poses_and_their_eV_above_it_on_the_structures_mesh": [["C to 1 Si; N to 1 Mo and 1 Si", 0.0], ["C to 1 Si; N to 1 Si", 0.27], ["C to 1 Si; N to 1 Mo and 1 Si", 0.38]], "structure_Å": "C1 0.00 0.00 2.07; H2 -0.45 0.40 3.00; H3 0.82 -0.68 2.35; H4 0.44 0.84 1.51; C5 -1.04 -0.76 1.26; C6 -1.64 -1.88 2.11; H7 -2.37 -2.48 1.54; H8 -0.85 -2.55 2.47; H9 -2.15 -1.45 2.99; N10 -2.18 0.12 0.77; H11 -2.94 0.14 1.46; Si(s) -0.52 -1.42 -0.51; Mo(s) -3.03 -0.68 -1.20; Si(s) -1.84 1.80 0.10"}, "run_times": ["a search for a fragment's poses with the learned potential PET-MAD (71 atoms): 524 s on 16 vCPUs (AMD EPYC).", "relaxations with a learned potential, and not DFT (71 atoms): 24 s on one shared H100.", "rev-vdW-DF2 relaxation of a slab, 4 runs (60 to 71 atoms): 35 to 164 s each on 16 vCPUs (Intel Xeon).", "rev-vdW-DF2 single point on a slab, with a search for lower electronic states, 3 runs (60 to 71 atoms): 17 to 468 s each on 16 vCPUs (AMD EPYC, Intel Xeon).", "r²SCAN+rVV10 single point on a slab, with a search for lower electronic states, 2 runs (60 to 71 atoms): 61 to 64 s each on 16 vCPUs (AMD EPYC).", "optB88-vdW single point on a slab, with a search for lower electronic states, 2 runs (60 to 71 atoms): 24 to 101 s each on 16 vCPUs (AMD EPYC, Intel Xeon).", "RPBE single point on a slab, with a search for lower electronic states, 2 runs (60 to 71 atoms): 17 to 34 s each on 16 vCPUs (AMD EPYC, Intel Xeon).", "rev-vdW-DF2 force constants of an adsorbate by finite differences in the DFT code, 2 runs (71 atoms): 247 to 1,003 s each on 16 vCPUs (AMD EPYC, Intel Xeon)."]}